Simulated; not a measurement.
{"material": "amorphous Sc₂Sn₂O₇ on Si", "family": "amorphous insulators on silicon, germanium and other cubic channels", "design": {"channel": "Si", "host": "Sc", "guest": "Sn", "share": 0.5, "nitrogen": 0}, "what": "one periodic stack of amorphous Sc₂Sn₂O₇ and Si(001), with two interfaces", "formula": "Sc22Sn22O93Si88", "method": "A stack is periodic, with two abrupt interfaces on Si(001), and has no native oxide, interlayer, hydrogen or fixed charge. The insulator has just enough extra anions to take the electrons of the faces' cut bonds. The insulator was melted and quenched between the faces by the learned potential PET-MAD, with every mass set to 25 u, under restraints that keep the channel whole, its back bonds free of anions, the anions apart and the film unpolarised. Then r²SCAN relaxed it for up to about eight steps at one k-point, with the channel's inner planes held, and lined up the two sides by the potentials at their atoms. The insulator's edges are medians over 6 cells of the glass alone, which PET-MAD quenched and r²SCAN relaxed. They are from PBE0 with 1/ε∞ of exact exchange, in one snapshot of PET-MAD's zero-point and 300 K vibrations. The channel's edges are HSE06's at r²SCAN's lattice, with the valence edge raised as spin–orbit coupling raises r²SCAN's. The code is our DFT code, but for the channel's lattice and spin–orbit shift and the glass's ε∞, which are VASP's.", "check_against_measurements": {"summary": "This method failed its check, against internal photoemission from one group on 12 channels and photoemission from seven groups on silicon. Between channels, a change in the insulator's conduction edge over the channel's valence edge was 0.68 eV off (root mean square), where 0.5 was allowed and predicting no change gives 0.70. A change of insulator was 0.69 eV off for electrons, against 0.64, and 0.87 for holes, against 0.92. Without silica, both were about twice as far off as predicting no change. Against internal photoemission, the conduction edges of insulators other than silica lay 0.5 eV too low on silicon, on average, and 0.5 eV too high on germanium. Barriers for holes were 0.7 eV too high on average, and Al₂O₃'s and HfO₂'s on silicon 0.9 to 2.3 eV too high. Nine of the alloy channels weren't compared, SiGe among them. The channel's gap, which the barrier for electrons subtracts, is unchecked, as are the density, the permittivity and the bonds.", "properties": {}}, "caveats": ["The potential feels no long-range field, and it sets where the ions near the interface end up, and so the interface's dipole. Melting eight pairs again in r²SCAN moved their mean barriers by up to 0.7 eV, and the standard errors leave that out.", "A stack has a gap if r²SCAN gives it over 0.3 eV at its one k-point. The others are averaged in, and the mean is unsound if they are the majority.", "By our own rule, a cell is partly crystallised if its cations' strongest Bragg peak is over half a perfect crystal's. Glassy ones have 0.15 to 0.4 of it, and some lie between.", "The hybrid's gaps of these glasses can miss those of real films by about 2 eV either way. Silica's is 9.9 eV against a measured 8.9 (Afanas'ev and Stesmans, 2000)."], "against_photoemission": "This very pair wasn't compared. In the check's LaScO₃ on Si, the insulator's conduction edge over the channel's valence edge is 0.18 eV below one group's measured value, and the barrier for holes is within 0.1 eV of what follows from that group's gap of the insulator. In the check's Sc₂O₃ on Si, the insulator's conduction edge over the channel's valence edge is 0.33 eV below one group's measured value, and the barrier for holes is 0.51 eV above what follows from that group's gap of the insulator. This design may miss by another amount.", "this_stack": {"electron_barrier_ev": null, "hole_barrier_ev": null, "r2scan_gap_at_one_k_point_ev": 0.028}, "mean_of_all_stacks": {"electron_barrier_ev": null, "hole_barrier_ev": null, "percent_with_a_gap": 40.0}, "partly_crystallised": false, "strongest_bragg_peak_of_the_cations": 0.189, "mean_atom_of_the_channel_faces": {"bonds_to_insulator_anions": 2.062, "bonds_to_insulator_cations": 0.0, "bonds_along_the_face": 0.0, "share_with_under_four_bonds": 0.0}, "largest_force_left_ev_angstrom": 0.093, "quench_ps": 14.1, "structure_from_learned_potential": {"lattice_angstrom": [[10.88, 0.0, 0.0], [0.0, 10.88, 0.0], [0.0, 0.0, 31.752]], "sites_fractional": [["Si", 0.0315, 0.0173, 0.4343], ["Si", 0.2114, 0.2538, 0.4468], ["Si", 0.0206, 0.5253, 0.4281], ["Si", 0.2274, 0.7363, 0.4357], ["Si", 0.5187, 0.0212, 0.433], ["Si", 0.7211, 0.2366, 0.4342], ["Si", 0.5363, 0.5278, 0.4292], ["Si", 0.7357, 0.7437, 0.4261], ["Si", 0.133, 0.374, 0.3881], ["Si", 0.3894, 0.117, 0.3836], ["Si", 0.1299, 0.8772, 0.3875], ["Si", 0.3759, 0.6296, 0.3911], ["Si", 0.63, 0.3777, 0.3856], ["Si", 0.8778, 0.1278, 0.3931], ["Si", 0.6209, 0.8828, 0.3848], ["Si", 0.8789, 0.6312, 0.3846], ["Si", 0.0, 0.2504, 0.3459], ["Si", 0.2515, 0.0007, 0.3433], ["Si", 0.0039, 0.756, 0.3429], ["Si", 0.2562, 0.5015, 0.3451], ["Si", 0.5019, 0.2551, 0.343], ["Si", 0.7552, 0.0054, 0.3449], ["Si", 0.4971, 0.7513, 0.3441], ["Si", 0.755, 0.5016, 0.3426], ["Si", 0.125, 0.125, 0.2998], ["Si", 0.375, 0.375, 0.2998], ["Si", 0.125, 0.625, 0.2998], ["Si", 0.375, 0.875, 0.2998], ["Si", 0.625, 0.125, 0.2998], ["Si", 0.875, 0.375, 0.2998], ["Si", 0.625, 0.625, 0.2998], ["Si", 0.875, 0.875, 0.2998], ["Si", 0.0, 0.0, 0.257], ["Si", 0.25, 0.25, 0.257], ["Si", 0.0, 0.5, 0.257], ["Si", 0.25, 0.75, 0.257], ["Si", 0.5, 0.0, 0.257], ["Si", 0.75, 0.25, 0.257], ["Si", 0.5, 0.5, 0.257], ["Si", 0.75, 0.75, 0.257], ["Si", 0.125, 0.375, 0.2141], ["Si", 0.375, 0.125, 0.2141], ["Si", 0.125, 0.875, 0.2141], ["Si", 0.375, 0.625, 0.2141], ["Si", 0.625, 0.375, 0.2141], ["Si", 0.875, 0.125, 0.2141], ["Si", 0.625, 0.875, 0.2141], ["Si", 0.875, 0.625, 0.2141], ["Si", 0.0, 0.25, 0.1713], ["Si", 0.25, 0.0, 0.1713], ["Si", 0.0, 0.75, 0.1713], ["Si", 0.25, 0.5, 0.1713], ["Si", 0.5, 0.25, 0.1713], ["Si", 0.75, 0.0, 0.1713], ["Si", 0.5, 0.75, 0.1713], ["Si", 0.75, 0.5, 0.1713], ["Si", 0.125, 0.125, 0.1285], ["Si", 0.375, 0.375, 0.1285], ["Si", 0.125, 0.625, 0.1285], ["Si", 0.375, 0.875, 0.1285], ["Si", 0.625, 0.125, 0.1285], ["Si", 0.875, 0.375, 0.1285], ["Si", 0.625, 0.625, 0.1285], ["Si", 0.875, 0.875, 0.1285], ["Si", 0.9913, 0.0038, 0.0847], ["Si", 0.2461, 0.2535, 0.0836], ["Si", 0.9984, 0.4977, 0.0832], ["Si", 0.2497, 0.753, 0.087], ["Si", 0.4992, 0.9944, 0.086], ["Si", 0.7521, 0.2474, 0.0838], ["Si", 0.4965, 0.5006, 0.0855], ["Si", 0.7498, 0.7486, 0.0837], ["Si", 0.1218, 0.3777, 0.0366], ["Si", 0.3652, 0.1113, 0.0449], ["Si", 0.1155, 0.8701, 0.0464], ["Si", 0.3698, 0.6281, 0.0437], ["Si", 0.62, 0.3719, 0.0435], ["Si", 0.8644, 0.1172, 0.036], ["Si", 0.6145, 0.8654, 0.0409], ["Si", 0.8692, 0.6184, 0.0393], ["Si", 0.0158, 0.2239, 0.9937], ["Si", 0.2163, 0.0061, 0.0012], ["Si", 0.0107, 0.7378, 0.9997], ["Si", 0.2271, 0.5383, 0.997], ["Si", 0.5064, 0.2233, 0.0062], ["Si", 0.7034, 0.0063, 0.9937], ["Si", 0.5104, 0.7188, 0.9951], ["Si", 0.72, 0.5088, 0.9965], ["O", 0.1042, 0.0435, 0.872], ["Sc", 0.9623, 0.5596, 0.6708], ["O", 0.3696, 0.3369, 0.8036], ["O", 0.6977, 0.3278, 0.5721], ["O", 0.2092, 0.8949, 0.5687], ["O", 0.7147, 0.8346, 0.5505], ["Sc", 0.8998, 0.2654, 0.6859], ["Sn", 0.3314, 0.7763, 0.8197], ["O", 0.5869, 0.5955, 0.5937], ["O", 0.7101, 0.764, 0.8896], ["O", 0.3844, 0.2148, 0.7073], ["O", 0.8214, 0.6438, 0.7173], ["O", 0.9703, 0.2787, 0.5543], ["O", 0.564, 0.3558, 0.7448], ["Sn", 0.6273, 0.915, 0.7811], ["O", 0.7099, 0.9402, 0.9484], ["Sc", 0.1221, 0.736, 0.5739], ["Sn", 0.9118, 0.0361, 0.7436], ["O", 0.4336, 0.0108, 0.9073], ["O", 0.7642, 0.055, 0.7876], ["O", 0.2949, 0.2291, 0.8825], ["Sc", 0.9392, 0.7398, 0.7582], ["Sn", 0.2154, 0.5019, 0.6085], ["O", 0.617, 0.8246, 0.7231], ["O", 0.6804, 0.5128, 0.8561], ["O", 0.0353, 0.3384, 0.7285], ["O", 0.5568, 0.553, 0.6959], ["O", 0.2217, 0.765, 0.8777], ["O", 0.624, 0.2245, 0.9036], ["O", 0.6082, 0.2456, 0.8213], ["O", 0.0781, 0.4021, 0.6418], ["O", 0.1254, 0.1232, 0.9937], ["O", 0.6244, 0.5836, 0.778], ["O", 0.9497, 0.8156, 0.9629], ["Sc", 0.5548, 0.859, 0.8989], ["O", 0.1406, 0.4695, 0.8012], ["Sc", 0.1759, 0.2259, 0.708], ["O", 0.1759, 0.33, 0.4902], ["O", 0.5666, 0.3057, 0.6579], ["O", 0.4612, 0.7583, 0.9494], ["Sn", 0.6463, 0.4171, 0.5166], ["O", 0.9051, 0.1891, 0.627], ["Sc", 0.3379, 0.9222, 0.5197], ["O", 0.7404, 0.3027, 0.4795], ["Sn", 0.4597, 0.7347, 0.6066], ["O", 0.318, 0.6765, 0.7134], ["O", 0.7909, 0.8124, 0.4656], ["O", 0.2834, 0.9589, 0.8267], ["Sc", 0.7464, 0.7817, 0.6812], ["O", 0.0038, 0.942, 0.4765], ["O", 0.9793, 0.2497, 0.9452], ["O", 0.3303, 0.0994, 0.5485], ["O", 0.5481, 0.0808, 0.7507], ["O", 0.9446, 0.7654, 0.5534], ["Sn", 0.6847, 0.2196, 0.7654], ["O", 0.4357, 0.2765, 0.9654], ["O", 0.5156, 0.4676, 0.4751], ["Sc", 0.5113, 0.4657, 0.8145], ["Sc", 0.3099, 0.0123, 0.6104], ["Sc", 0.2534, 0.9447, 0.8948], ["O", 0.6378, 0.6357, 0.4381], ["O", 0.9234, 0.5994, 0.8052], ["Sc", 0.0851, 0.2439, 0.6075], ["O", 0.1154, 0.6361, 0.9858], ["O", 0.2663, 0.7934, 0.4798], ["Sn", 0.6213, 0.9736, 0.5894], ["Sn", 0.3321, 0.2695, 0.5267], ["O", 0.3486, 0.8378, 0.6433], ["Sc", 0.8578, 0.8635, 0.9114], ["Sc", 0.7117, 0.1118, 0.8543], ["Sn", 0.8664, 0.8906, 0.5155], ["O", 0.4653, 0.8815, 0.566], ["O", 0.3141, 0.5217, 0.9575], ["Sc", 0.3421, 0.6179, 0.9043], ["O", 0.9372, 0.7308, 0.8739], ["Sn", 0.1975, 0.7945, 0.6815], ["O", 0.0801, 0.2969, 0.8487], ["Sc", 0.4927, 0.6875, 0.7401], ["Sn", 0.4453, 0.1907, 0.9109], ["Sn", 0.782, 0.6695, 0.8403], ["Sn", 0.1261, 0.0404, 0.8071], ["Sc", 0.9893, 0.3508, 0.789], ["O", 0.6241, 0.1241, 0.4421], ["O", 0.4588, 0.8348, 0.7796], ["O", 0.3784, 0.4478, 0.6354], ["O", 0.4846, 0.054, 0.6331], ["Sn", 0.7645, 0.6747, 0.5771], ["O", 0.8393, 0.2817, 0.8649], ["O", 0.8346, 0.0654, 0.5271], ["O", 0.8604, 0.0425, 0.8865], ["O", 0.4591, 0.9671, 0.474], ["Sn", 0.7137, 0.4946, 0.7302], ["O", 0.0594, 0.626, 0.7223], ["Sc", 0.0811, 0.6433, 0.8474], ["O", 0.1691, 0.7168, 0.7945], ["O", 0.4169, 0.4746, 0.8701], ["O", 0.7674, 0.5475, 0.5316], ["O", 0.6256, 0.819, 0.6292], ["O", 0.8429, 0.6673, 0.6337], ["O", 0.6065, 0.9662, 0.8442], ["O", 0.1218, 0.6561, 0.6366], ["O", 0.9809, 0.1556, 0.792], ["O", 0.2181, 0.3402, 0.5718], ["O", 0.0211, 0.1186, 0.702], ["O", 0.7622, 0.157, 0.7107], ["Sn", 0.7193, 0.3816, 0.896], ["O", 0.1337, 0.1252, 0.4447], ["O", 0.8204, 0.4308, 0.6809], ["Sc", 0.0384, 0.4185, 0.523], ["O", 0.1248, 0.6272, 0.4424], ["Sn", 0.2491, 0.3844, 0.8504], ["O", 0.3824, 0.5969, 0.7893], ["O", 0.2393, 0.9451, 0.9567], ["O", 0.4531, 0.7419, 0.8659], ["O", 0.2239, 0.1377, 0.7643], ["O", 0.0977, 0.5529, 0.5593], ["O", 0.618, 0.6147, 0.9872], ["Sn", 0.4391, 0.4012, 0.695], ["Sc", 0.5407, 0.1371, 0.6827], ["Sc", 0.3981, 0.1849, 0.7721], ["O", 0.2706, 0.4183, 0.7194], ["O", 0.608, 0.1227, 0.9896], ["O", 0.7724, 0.7994, 0.7956], ["O", 0.4805, 0.361, 0.5476], ["O", 0.0221, 0.9165, 0.7764], ["O", 0.8684, 0.8814, 0.7128], ["O", 0.3536, 0.2269, 0.4616], ["O", 0.9615, 0.4634, 0.4686], ["Sc", 0.547, 0.4098, 0.6063], ["O", 0.2031, 0.1392, 0.6394], ["O", 0.7623, 0.4444, 0.9524], ["Sn", 0.2161, 0.5676, 0.7535], ["Sn", 0.817, 0.1878, 0.5718], ["Sn", 0.9864, 0.1822, 0.8864], ["O", 0.3148, 0.644, 0.5816], ["O", 0.1822, 0.5292, 0.8824], ["O", 0.8053, 0.364, 0.7674]]}, "structure_after_r2scan": {"lattice_angstrom": [[10.88, 0.0, 0.0], [0.0, 10.88, 0.0], [0.0, 0.0, 31.752]], "sites_fractional": [["Si", 0.0348, 0.0236, 0.4347], ["Si", 0.2158, 0.2591, 0.447], ["Si", 0.0225, 0.5272, 0.428], ["Si", 0.2273, 0.7395, 0.4362], ["Si", 0.5167, 0.0265, 0.4324], ["Si", 0.72, 0.2401, 0.4344], ["Si", 0.5391, 0.5336, 0.4298], ["Si", 0.7384, 0.7487, 0.4259], ["Si", 0.1356, 0.3757, 0.3876], ["Si", 0.3886, 0.1188, 0.3823], ["Si", 0.1289, 0.8794, 0.3875], ["Si", 0.3768, 0.6331, 0.391], ["Si", 0.6293, 0.3809, 0.3855], ["Si", 0.8784, 0.1316, 0.3931], ["Si", 0.6211, 0.8862, 0.3846], ["Si", 0.8794, 0.6326, 0.3846], ["Si", 0.0019, 0.2517, 0.3459], ["Si", 0.2511, 0.0003, 0.3432], ["Si", 0.0047, 0.7562, 0.3429], ["Si", 0.258, 0.5038, 0.3451], ["Si", 0.5033, 0.2565, 0.3427], ["Si", 0.7564, 0.0072, 0.345], ["Si", 0.4988, 0.753, 0.3441], ["Si", 0.7556, 0.5029, 0.3427], ["Si", 0.125, 0.125, 0.2998], ["Si", 0.375, 0.375, 0.2998], ["Si", 0.125, 0.625, 0.2998], ["Si", 0.375, 0.875, 0.2998], ["Si", 0.625, 0.125, 0.2998], ["Si", 0.875, 0.375, 0.2998], ["Si", 0.625, 0.625, 0.2998], ["Si", 0.875, 0.875, 0.2998], ["Si", 0.0, 0.0, 0.257], ["Si", 0.25, 0.25, 0.257], ["Si", 0.0, 0.5, 0.257], ["Si", 0.25, 0.75, 0.257], ["Si", 0.5, 0.0, 0.257], ["Si", 0.75, 0.25, 0.257], ["Si", 0.5, 0.5, 0.257], ["Si", 0.75, 0.75, 0.257], ["Si", 0.125, 0.375, 0.2141], ["Si", 0.375, 0.125, 0.2141], ["Si", 0.125, 0.875, 0.2141], ["Si", 0.375, 0.625, 0.2141], ["Si", 0.625, 0.375, 0.2141], ["Si", 0.875, 0.125, 0.2141], ["Si", 0.625, 0.875, 0.2141], ["Si", 0.875, 0.625, 0.2141], ["Si", 0.0, 0.25, 0.1713], ["Si", 0.25, 0.0, 0.1713], ["Si", 0.0, 0.75, 0.1713], ["Si", 0.25, 0.5, 0.1713], ["Si", 0.5, 0.25, 0.1713], ["Si", 0.75, 0.0, 0.1713], ["Si", 0.5, 0.75, 0.1713], ["Si", 0.75, 0.5, 0.1713], ["Si", 0.125, 0.125, 0.1285], ["Si", 0.375, 0.375, 0.1285], ["Si", 0.125, 0.625, 0.1285], ["Si", 0.375, 0.875, 0.1285], ["Si", 0.625, 0.125, 0.1285], ["Si", 0.875, 0.375, 0.1285], ["Si", 0.625, 0.625, 0.1285], ["Si", 0.875, 0.875, 0.1285], ["Si", 0.9928, 0.0024, 0.0847], ["Si", 0.2478, 0.2518, 0.0836], ["Si", 0.0004, 0.4961, 0.0831], ["Si", 0.2514, 0.7514, 0.0871], ["Si", 0.5008, 0.9931, 0.0859], ["Si", 0.7538, 0.2457, 0.0837], ["Si", 0.498, 0.4993, 0.0856], ["Si", 0.7513, 0.7472, 0.0838], ["Si", 0.1242, 0.3753, 0.0365], ["Si", 0.367, 0.1102, 0.045], ["Si", 0.1175, 0.8688, 0.0468], ["Si", 0.3726, 0.6276, 0.044], ["Si", 0.621, 0.3696, 0.0438], ["Si", 0.8669, 0.1159, 0.0358], ["Si", 0.6174, 0.8643, 0.0411], ["Si", 0.871, 0.6171, 0.0397], ["Si", 0.0203, 0.22, 0.9942], ["Si", 0.2202, 0.0029, 0.0018], ["Si", 0.0142, 0.7353, 0.0005], ["Si", 0.2304, 0.5365, 0.9978], ["Si", 0.5099, 0.2205, 0.0061], ["Si", 0.7075, 0.0045, 0.994], ["Si", 0.5144, 0.7177, 0.9959], ["Si", 0.7217, 0.5065, 0.9977], ["O", 0.1112, 0.036, 0.8736], ["Sc", 0.9671, 0.5582, 0.6691], ["O", 0.3764, 0.324, 0.8035], ["O", 0.7024, 0.3362, 0.5719], ["O", 0.2124, 0.9026, 0.5688], ["O", 0.7163, 0.8427, 0.55], ["Sc", 0.8924, 0.2561, 0.6885], ["Sn", 0.3384, 0.7679, 0.8205], ["O", 0.5894, 0.6046, 0.5928], ["O", 0.7165, 0.7613, 0.8894], ["O", 0.3859, 0.2088, 0.7068], ["O", 0.8246, 0.6376, 0.7164], ["O", 0.9728, 0.2862, 0.5543], ["O", 0.5674, 0.3509, 0.7429], ["Sn", 0.6314, 0.9092, 0.7815], ["O", 0.7156, 0.9382, 0.9484], ["Sc", 0.1233, 0.7442, 0.574], ["Sn", 0.924, 0.0195, 0.7466], ["O", 0.4397, 0.0072, 0.9071], ["O", 0.7696, 0.0488, 0.7834], ["O", 0.3001, 0.2238, 0.883], ["Sc", 0.9415, 0.7271, 0.758], ["Sn", 0.2204, 0.5124, 0.6074], ["O", 0.6218, 0.8178, 0.7236], ["O", 0.6881, 0.5082, 0.8574], ["O", 0.0427, 0.3252, 0.7271], ["O", 0.5621, 0.548, 0.6947], ["O", 0.2273, 0.7574, 0.8781], ["O", 0.6287, 0.2233, 0.9023], ["O", 0.6239, 0.2479, 0.82], ["O", 0.0819, 0.417, 0.6394], ["O", 0.1294, 0.1186, 0.9921], ["O", 0.6342, 0.5709, 0.7776], ["O", 0.9564, 0.8133, 0.9628], ["Sc", 0.5621, 0.8552, 0.9], ["O", 0.1468, 0.4579, 0.7997], ["Sc", 0.1778, 0.2119, 0.7067], ["O", 0.1757, 0.3343, 0.49], ["O", 0.5615, 0.3067, 0.6553], ["O", 0.4677, 0.7573, 0.9498], ["Sn", 0.6495, 0.4236, 0.5168], ["O", 0.9102, 0.1971, 0.6272], ["Sc", 0.3384, 0.9288, 0.5199], ["O", 0.7405, 0.3079, 0.4792], ["Sn", 0.4624, 0.7421, 0.6067], ["O", 0.3236, 0.6725, 0.7131], ["O", 0.7958, 0.8195, 0.4647], ["O", 0.2916, 0.9511, 0.8273], ["Sc", 0.7505, 0.7788, 0.6812], ["O", 0.0077, 0.9519, 0.4777], ["O", 0.9834, 0.247, 0.9454], ["O", 0.3317, 0.1067, 0.5489], ["O", 0.5472, 0.0729, 0.7522], ["O", 0.9455, 0.7743, 0.5534], ["Sn", 0.6843, 0.2111, 0.7627], ["O", 0.4407, 0.2747, 0.9649], ["O", 0.5182, 0.4741, 0.4757], ["Sc", 0.5202, 0.4526, 0.8138], ["Sc", 0.3106, 0.0188, 0.6105], ["Sc", 0.2611, 0.937, 0.8963], ["O", 0.6398, 0.6417, 0.4383], ["O", 0.9282, 0.5927, 0.8056], ["Sc", 0.086, 0.2565, 0.6075], ["O", 0.119, 0.6342, 0.9865], ["O", 0.264, 0.7985, 0.4802], ["Sn", 0.623, 0.9794, 0.5897], ["Sn", 0.3338, 0.2763, 0.527], ["O", 0.3503, 0.8437, 0.6434], ["Sc", 0.8642, 0.8609, 0.9116], ["Sc", 0.7198, 0.1123, 0.8537], ["Sn", 0.868, 0.8982, 0.5152], ["O", 0.4682, 0.8883, 0.5656], ["O", 0.3164, 0.5193, 0.9579], ["Sc", 0.3488, 0.6097, 0.9042], ["O", 0.9427, 0.7267, 0.8739], ["Sn", 0.2042, 0.7935, 0.683], ["O", 0.0883, 0.287, 0.8481], ["Sc", 0.4999, 0.678, 0.7406], ["Sn", 0.4509, 0.187, 0.9112], ["Sn", 0.7875, 0.6644, 0.8408], ["Sn", 0.1337, 0.0304, 0.8092], ["Sc", 0.9983, 0.3384, 0.7877], ["O", 0.624, 0.1274, 0.442], ["O", 0.4667, 0.8237, 0.7807], ["O", 0.3803, 0.4569, 0.6349], ["O", 0.4873, 0.0576, 0.6315], ["Sn", 0.7663, 0.6822, 0.5765], ["O", 0.8483, 0.2795, 0.8661], ["O", 0.834, 0.0722, 0.5273], ["O", 0.8672, 0.0394, 0.8856], ["O", 0.4578, 0.9722, 0.4736], ["Sn", 0.7187, 0.486, 0.7282], ["O", 0.0646, 0.6192, 0.722], ["Sc", 0.087, 0.6379, 0.8481], ["O", 0.1789, 0.7063, 0.7952], ["O", 0.4244, 0.4659, 0.8694], ["O", 0.7683, 0.5566, 0.5306], ["O", 0.6295, 0.8259, 0.6294], ["O", 0.8451, 0.6687, 0.6325], ["O", 0.6152, 0.9657, 0.8437], ["O", 0.1266, 0.6659, 0.6362], ["O", 0.9885, 0.1432, 0.7935], ["O", 0.2203, 0.3496, 0.571], ["O", 0.0122, 0.1073, 0.702], ["O", 0.7369, 0.1578, 0.7037], ["Sn", 0.7282, 0.3779, 0.8973], ["O", 0.1397, 0.1292, 0.4438], ["O", 0.8279, 0.428, 0.6788], ["Sc", 0.0417, 0.4259, 0.5229], ["O", 0.1257, 0.6297, 0.4422], ["Sn", 0.2563, 0.3764, 0.8496], ["O", 0.3906, 0.5856, 0.7883], ["O", 0.2465, 0.9379, 0.958], ["O", 0.4593, 0.7373, 0.8668], ["O", 0.2241, 0.1224, 0.7631], ["O", 0.1024, 0.5628, 0.5582], ["O", 0.6197, 0.6118, 0.9877], ["Sn", 0.44, 0.3984, 0.694], ["Sc", 0.547, 0.1377, 0.682], ["Sc", 0.3965, 0.1736, 0.7706], ["O", 0.274, 0.4128, 0.7186], ["O", 0.6112, 0.1202, 0.989], ["O", 0.7755, 0.7926, 0.7957], ["O", 0.4831, 0.3651, 0.5477], ["O", 0.0314, 0.9027, 0.7793], ["O", 0.8758, 0.8706, 0.714], ["O", 0.3579, 0.2364, 0.463], ["O", 0.9627, 0.4671, 0.4686], ["Sc", 0.5491, 0.418, 0.6062], ["O", 0.201, 0.1468, 0.6405], ["O", 0.7666, 0.4429, 0.9536], ["Sn", 0.2223, 0.5607, 0.7532], ["Sn", 0.82, 0.1946, 0.5723], ["Sn", 0.9942, 0.1775, 0.8871], ["O", 0.3192, 0.6534, 0.5807], ["O", 0.19, 0.5217, 0.8812], ["O", 0.8161, 0.3454, 0.7607]]}, "definitions": "The barrier for holes is the channel's valence edge less the insulator's, and that for electrons is the insulator's conduction edge less the channel's. By our own rule, the glass's valence edge passes over one filled level for every 20 anions, which in oxides usually puts it 0.2 to 0.7 eV under the highest, and with nitrogen can put it further. Its conduction edge passes over up to as many empty levels that are spread over fewer than ten atoms.", "notes_on_the_results": {"why_null": "Most of this design's stacks have no gap, so charge can cross their interfaces and pin the line-up. The mean barriers are left null, as are those of each stack with no gap."}, "run_times": ["r²SCAN and HSE06 on the channel's crystal in our DFT code (8 atoms): 26 s on 16 vCPUs (Intel Xeon).", "melt, quench and vibrations of the glass with PET-MAD, 6 runs (110 atoms): 2,367 to 4,949 s each on 4 vCPUs (AMD EPYC).", "r²SCAN relaxation of the glass in our DFT code, 6 runs (110 atoms): 185 to 1,303 s each on 16 vCPUs (AMD EPYC, Intel Xeon).", "levels of the glass in our DFT code, once with HSE06 and twice with dielectric-dependent PBE0, 6 runs (110 atoms): 324 to 819 s each on 16 vCPUs (AMD EPYC, Intel Xeon).", "melt and quench of the insulator on the channel with PET-MAD, 10 runs (225 atoms): 967 to 1,393 s each on 16 vCPUs (AMD EPYC).", "r²SCAN relaxation of the stack in our DFT code, 10 runs (225 atoms): 146 to 430 s each on 16 vCPUs (AMD EPYC, Intel Xeon)."]}